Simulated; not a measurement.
{"formula": "YAlTe2", "space_group": "Pm", "property": "dielectric response", "method": {"name": "r²SCAN perturbation theory for the field, and r²SCAN+rVV10 finite displacements for the vibrations, at 0 K", "program": "dft", "known_error": "In our tests against measurements, in r²SCAN, electronic permittivities were typically 5% off (81 crystals)."}, "caution": "Some of these results are doubtful; see the notes after them.", "structure": {"cell": {"a": 4.261, "b": 4.252, "c": 6.21, "beta": 109.81}, "sites": [["Y", "1a", 0, 0, 0], ["Al", "1b", 0.2663, 0.5, 0.384], ["Te", "1a", 0.715, 0, 0.4076], ["Te", "1b", 0.4199, 0.5, 0.8376]], "relaxed_in": "r²SCAN+rVV10", "starting_structure": "a calculated one from the Alexandria database"}, "values": {"static_permittivity": null, "electronic_permittivity": null, "ionic_permittivity": null, "refractive_index": null, "principal_refractive_indices": null, "birefringence": null, "reflectance_below_the_gap": null, "electronic_polarisability_Å3_per_formula_unit": null, "static_permittivity_tensor": null, "electronic_permittivity_tensor": null, "born_charges_e": null, "infrared_active_frequencies_cm-1": null, "permittivity_that_each_adds": null, "other_optical_frequencies_cm-1": null, "highest_polar_longitudinal_frequency_cm-1": null}, "ground_state": {"method": "r²SCAN+rVV10", "program": "dft", "energy_above_hull_meV_per_atom": 85, "magnetic_order": "none"}, "notes_on_the_results": {"notes": ["The numbers that follow are only as calculated, and are too unsure to count as results. In r²SCAN+rVV10 the gap is only 0.08 eV, under our limit of 0.1 eV, below which the response to a field may not be converged.", "Electronic permittivity ε∞, with the ions held: 60.81 along b, and from 13.73 to 21.65 in the plane of a and c, with a mean of 32.06. Well below the gap and above the vibrations, the mean gives a refractive index of 5.662, and the birefringence is 4.092. The least direct gap is only 0.15 eV in r²SCAN+rVV10, whose gaps are usually too narrow, so the electronic permittivity and the figures that grow with it may be too large. In our tests r²SCAN's ε∞ was 7% above measurement in GaAs, but 29% in Cu₂O, whose band edge has d states.", "Born charges in e, as means over directions: Y +3.62 (principal values +2.38, +2.77 and +5.71), Al +2.88 (principal values +1.77, +3.05 and +3.81), Te1 −4.02 (principal values −5.75, −4.14 and −2.16), Te2 −2.48 (principal values −3.01, −2.36 and −2.07).", "Static permittivity, with the ions free and the cell held: 93.5 along b, and from 18.1 to 42.4 in the plane of a and c, with a mean of 51.3. Of the 19.3 that the ions add to the mean permittivity, 5.55 comes from the vibration at 77 cm⁻¹ (kinetic energy 79% Te and 20% Y), 4.56 from that at 143 cm⁻¹ (48% Y and 44% Te) and 2.62 from that at 138 cm⁻¹ (46% Te, 40% Al and 14% Y). The polar vibrations' mean frequency, weighted by what each adds and taken over inverse squares, is 103 cm⁻¹.", "Optical vibrations at Γ, without the longitudinal shift, in cm⁻¹: 77*, 81*, 117*, 138*, 143*, 153*, 164*, 213*, 302*. Those marked * are infrared-active. The lowest optical vibration's kinetic energy is 79% Te and 20% Y, and the highest one's 88% Al. With the field that a long polar wave brings, the highest frequency in any direction is 308 cm⁻¹.", "Spin–orbit coupling closes the gap in r²SCAN+rVV10, so these values, which leave it out, may be far off.", "The remaining notes are on the crystal's structure and ground state.", "In r²SCAN+rVV10, a gap as narrow as this crystal's is often half the real one, or less."]}, "run_times": {"this_property": ["r²SCAN+rVV10 finite-difference Γ-point phonons with their ground state (4 atoms, 350 k-points): 96 s on 16 vCPUs (Intel Xeon).", "r²SCAN DFPT permittivity and Born charges with their ground state (4 atoms, 350 k-points, 2,790-point k-mesh for the density and further k-points of its own for the field's response): 4.7 min on 16 vCPUs (Intel Xeon).", "Together these used 1.7 vCPU-hours."]}}